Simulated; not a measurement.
{"property": "core-level binding energies and their shifts (XPS)", "surface": "Ir(111), with a quarter layer of O in fcc hollows (2×2)", "species": "SiH3(NiPr2) ((diisopropylamino)silane), after a reaction on the surface. It is split into C6H14NSi (bonded to the surface's Ir and O), 2 × H (bonded to the surface's Ir) and OH (with O from the slab, with no bond to the surface). Within the adsorbate 3 Si–H bonds opened. Within the slab 3 Ir–O bonds opened.", "structure_from": "r²SCAN+rVV10 in our DFT code relaxed it, after a search with a learned potential. That search was for the whole adsorbate and met this product on the way, so other products may lie lower, and the barrier to it wasn't calculated. In that functional it lies at -5.06 eV from the clean slab and the free adsorbate.", "series": ["Core levels of the products of the adsorption of the monoaminosilanes on Ir(111), with a quarter layer of O in fcc hollows (2×2), changing the amino group", "Core levels of the products of the adsorption of SiH3(NiPr2) on metals with adsorbed O, changing the metal, with its usual cover of O"], "slab": "The slab was cut from the bulk crystal, with 4 atomic layers. The lowest 2 are held at the bulk's places. Here its cell has 64 Ir, 4 O, Si, 17 H, 6 C and N in all, on 1.02 nm², which makes 0.98 of the added species per nm².", "definition": "A binding energy is the energy that takes one electron out of that atom's core shell, with the other electrons relaxed and the nuclei held, as in the main line of an X-ray photoelectron spectrum (XPS). It counts from the Fermi level. For a shift from a gas, the clean face's work function is added. A shift is this line less the other, so that a positive one is a higher binding energy. Its initial-state part is the change in the depth of the shell's Kohn–Sham level without a hole, and its final-state part is the rest, which is negative where the hole is better screened. Satellites, multiplets and vibrations are left out.", "method": "Plane-wave PAW DFT in VASP 6.6.1, in r²SCAN, RPBE and PBEsol, all on that one structure, with a cutoff of 450 eV, real-space projectors, Gaussian smearing of 0.15 eV, a shifted 3×3 mesh, and the Coulomb kernel cut off across the vacuum. The PAW files are Ir, O, Si_GW, H, C and N_GW. Each energy is the difference of two self-consistent total energies, with and without the hole (ΔSCF). The hole is spherical and has no spin, and the rest of the core is frozen. The runs have no spin. The electron goes to the Fermi level. Our own classical correction, for a charge and its mirror image with the calculated dipole, takes out the repulsion of the hole's periodic images. Charges are Bader's, from critic2, and count the hole's own. They're only a rough guide to a shift, since a hole makes its atom's basin swell, and the border between two atoms of one element moves easily. So a species' gain of Bader electrons overstates what the hole draws from the slab, most of all where its atom is bonded to the surface. A bond here is a distance within about 0.4 Å of the sum of two covalent radii. For H that is 0.3 Å, so a line's fragment may be named without an H that bridges to the surface.", "scale": "The calculation gives only differences, so each functional is made to match one measured line of each element, which no shift depends on: Si 2p3/2 at 107.1 eV in SiH4 gas (our estimate from the 107.3 eV that Ozaki et al., 2016 give for Si 2p, which we take for the doublet's centre); N 1s at 405.52 eV in NH3 gas (as given by Jana and Herbert, 2023); C 1s at 290.84 eV in CH4 gas (as given by Wang and Chong, 2025); Ir 4f7/2 at 60.8 eV from the Fermi level in iridium (as given by the X-Ray Data Booklet); O 1s at 539.9 eV in H2O gas (as given by Ozaki et al., 2016).", "known_errors": "Our lab check was on faces of metals, clean and with atoms or small molecules. r²SCAN missed 19 measured shifts of the substrate's own top atoms by 0.07 eV on average, or 20% of their mean size (RPBE by 0.06 eV and PBEsol by 0.06 eV), and by 0.1 at most, and had the right sign in 15 of the 15 of 0.2 eV or more. It missed 34 binding energies by 0.20 eV on average, or 0.05% (RPBE by 0.26 eV and PBEsol by 0.27 eV), and by 0.7 at most. In a change of those from one species or surface to another it missed by 0.29 eV, or 23% of the changes' mean size. That met our own marks. It had no case like this one, with such a species on this sort of substrate, so these values' errors may be larger. On the molecules by which we chose the PAW files, r²SCAN's shifts differed on average from those of all-electron PySCF, whose whole core relaxes, by 0.18 eV for Si (7%; 6 molecules; 0.11 eV in the final-state part alone), 0.04 eV for N (1%; 8 molecules; 0.02 eV in the final-state part alone), 0.05 eV for C (1%; 10 molecules; 0.03 eV in the final-state part alone) and 0.03 eV for O (2%; 8 molecules; 0.05 eV in the final-state part alone). No all-electron calculation has tested the frozen core of Ir. In tests on Al, Cu or Ru, a line moved by 0.02 eV on average and 0.07 at most with the holes twice as far apart, at the same coverage (6 holes, in PBEsol); by 0.01 eV on average and 0.02 at most with a finer k-mesh (6 holes, in PBEsol); by 0.04 eV on average and 0.14 at most with a cutoff of 600 eV and exact projectors (6 holes, in r²SCAN). At the top of a tall species the holes' distance moved one by 0.11 eV. No thicker slab of a metal was tested. No shift of a surface species from a free molecule was checked against measurements, and such a one also has the error of the face's vacuum level. The lines are for this coverage, and include the field of the species in the other cells. In three PBEsol tests outside metals, a quarter of the coverage moved a line by 0.14 to 0.37 eV, or 14 to 27% of the species' change to the vacuum level. A line also depends on its structure: bonds 0.02 Å shorter moved one molecule's Hf 4f by 0.22 eV.", "substrate": {"about": "Its own lines are of a hole in a supercell of 64 atoms of the bulk crystal, at the slab's calculated lattice. The scales' crystals have lattices of their own, so even a pure metal's line can differ a little from the one that sets its scale.", "binding_energy_eV": {"Ir 4f7/2": {"r²SCAN": 60.81, "RPBE": 60.81, "PBEsol": 60.81}}, "clean_face's_work_function_eV": {"r²SCAN": 5.71, "RPBE": 5.47, "PBEsol": 5.73}, "work_function_with_the_species_in_r²SCAN_eV": 4.92}, "lines": [{"line": "Si 2p3/2", "atom": "Si1", "which_is": "Si in C6H14NSi, bonded to N, and to O and 2 Ir of the surface", "atoms_like_it_with_itself": 1, "bond_lengths_ang": {"N": [1.7], "surface O": [1.64], "surface Ir": [2.36, 2.41]}, "height_over_the_clean_face's_outermost_heavy_atom_ang": 0.9, "binding_energy_eV": {"r²SCAN": 100.53, "RPBE": 100.53, "PBEsol": 100.52}, "shifts": [{"from": "free SiH3(NiPr2)'s Si bonded to 3 H and N", "eV": {"r²SCAN": -0.17, "RPBE": -0.35, "PBEsol": -0.13}, "initial-state_part_in_r²SCAN_eV": 2.51, "final-state_part_in_r²SCAN_eV": -2.68}], "in_r²SCAN": {"bader_charge_without_and_with_the_hole_e": [2.57, 1.82], "species'_gain_of_bader_electrons_with_the_hole": 1.58, "correction_for_the_hole's_images_already_included_eV": -0.02}}, {"line": "N 1s", "atom": "N2", "which_is": "N in C6H14NSi, bonded to 2 C and Si", "atoms_like_it_with_itself": 1, "bond_lengths_ang": {"C": [1.48, 1.49], "Si": [1.7]}, "height_over_the_clean_face's_outermost_heavy_atom_ang": 2.1, "binding_energy_eV": {"r²SCAN": 397.34, "RPBE": 397.45, "PBEsol": 397.55}, "shifts": [{"from": "free SiH3(NiPr2)'s N bonded to 2 C and Si", "eV": {"r²SCAN": -0.58, "RPBE": -0.68, "PBEsol": -0.52}, "initial-state_part_in_r²SCAN_eV": 1.48, "final-state_part_in_r²SCAN_eV": -2.06}], "in_r²SCAN": {"bader_charge_without_and_with_the_hole_e": [-1.53, -1.32], "species'_gain_of_bader_electrons_with_the_hole": 0.56, "correction_for_the_hole's_images_already_included_eV": -0.13}}, {"line": "C 1s", "atom": "C3", "which_is": "C in C6H14NSi, bonded to H, N and 2 C", "atoms_like_it_with_itself": 2, "bond_lengths_ang": {"H": [1.1], "N": [1.48], "C": [1.53, 1.53]}, "height_over_the_clean_face's_outermost_heavy_atom_ang": 2.1, "binding_energy_eV": {"r²SCAN": 284.63, "RPBE": 284.71, "PBEsol": 284.72}, "shifts": [{"from": "free SiH3(NiPr2)'s C bonded to H, N and 2 C", "eV": {"r²SCAN": -1.02, "RPBE": -1.1, "PBEsol": -0.98}, "initial-state_part_in_r²SCAN_eV": 0.87, "final-state_part_in_r²SCAN_eV": -1.89}], "in_r²SCAN": {"bader_charge_without_and_with_the_hole_e": [0.39, -0.72], "species'_gain_of_bader_electrons_with_the_hole": 0.38, "correction_for_the_hole's_images_already_included_eV": -0.13}}, {"line": "C 1s", "atom": "C4", "which_is": "C in C6H14NSi, bonded to 3 H and C", "atoms_like_it_with_itself": 4, "bond_lengths_ang": {"H": [1.09, 1.09, 1.09], "C": [1.53]}, "height_over_the_clean_face's_outermost_heavy_atom_ang": 2.3, "binding_energy_eV": {"r²SCAN": 283.69, "RPBE": 283.82, "PBEsol": 283.74}, "shifts": [{"from": "free SiH3(NiPr2)'s C bonded to 3 H and C", "eV": {"r²SCAN": -0.9, "RPBE": -0.97, "PBEsol": -0.86}, "initial-state_part_in_r²SCAN_eV": 0.76, "final-state_part_in_r²SCAN_eV": -1.66}], "in_r²SCAN": {"bader_charge_without_and_with_the_hole_e": [-0.04, -1.12], "species'_gain_of_bader_electrons_with_the_hole": 0.31, "range_of_the_like_atoms'_initial-state_shifts_from_this_one_eV": [-0.13, 0.07], "correction_for_the_hole's_images_already_included_eV": -0.15}}, {"line": "Ir 4f7/2", "atom": "Ir5", "which_is": "surface Ir bonded to H and 9 Ir, and to Si of the species", "atoms_like_it_with_itself": 2, "bond_lengths_ang": {"H": [1.6], "Ir": "2.72 to 2.83", "species Si": [2.41]}, "height_over_the_clean_face's_outermost_heavy_atom_ang": -1.1, "binding_energy_eV": {"r²SCAN": 60.65, "RPBE": 60.63, "PBEsol": 60.6}, "shifts": [{"from": "the substrate's own line", "eV": {"r²SCAN": -0.16, "RPBE": -0.18, "PBEsol": -0.21}, "initial-state_part_in_r²SCAN_eV": -0.45, "final-state_part_in_r²SCAN_eV": 0.29}], "in_r²SCAN": {"bader_charge_without_and_with_the_hole_e": [-0.35, -0.48], "range_of_the_like_atoms'_initial-state_shifts_from_this_one_eV": [0.0, 0.2], "correction_for_the_hole's_images_already_included_eV": 0.0}}, {"line": "O 1s", "atom": "O6", "which_is": "surface O bonded to H, and to Si of the species", "atoms_like_it_with_itself": 1, "bond_lengths_ang": {"H": [0.97], "species Si": [1.64]}, "height_over_the_clean_face's_outermost_heavy_atom_ang": 1.7, "binding_energy_eV": {"r²SCAN": 531.14, "RPBE": 531.13, "PBEsol": 531.17}, "in_r²SCAN": {"bader_charge_without_and_with_the_hole_e": [-1.45, -0.93], "correction_for_the_hole's_images_already_included_eV": -0.04}}], "agreement_of_the_functionals": {"shifts_whose_sign_they_agree_on": 5, "shifts_whose_sign_they_disagree_on": 0, "their_mean_span": "0.13 eV, or 23% of the shifts' mean size"}, "clean_face's_top_atoms'_binding_energies_in_r²SCAN_eV": ["O bonded to 3 Ir, 0.0 Å deep: 530.22", "Ir bonded to O and 9 Ir, 1.2 Å deep: 60.71", "Ir bonded to 9 Ir, 1.3 Å deep: 60.08", "Ir bonded to 12 Ir, 3.4 Å deep: 60.88"], "structure": {"about": "In Å, with z along the outward normal. The atoms with lines are numbered, and the rest of the species and the slab's nearest atoms follow.", "cell_ang": [[10.844, 0.0, 0.0], [-5.422, 9.391, 0.0], [0.0, 0.0, 24.0]], "atoms": ["Si1 0.00 0.00 0.00", "N2 0.25 -1.15 1.23", "C3 1.36 -2.13 1.19", "C4 0.93 -3.57 1.42", "Ir5 -1.41 -0.10 -1.95", "O6 -0.27 1.40 0.82", "C 2.52 -1.74 2.10", "C -0.57 -1.17 2.47", "C -0.17 -0.10 3.49", "C -2.06 -1.09 2.15", "H 0.79 -3.80 2.48", "H 0.01 -3.81 0.89", "H 1.73 -4.23 1.06", "H 1.74 -2.08 0.16", "H 2.25 -1.83 3.16", "H 2.84 -0.71 1.92", "H 3.36 -2.41 1.91", "H -0.39 -2.14 2.92", "H -0.43 0.89 3.13", "H 0.90 -0.12 3.69", "H -0.70 -0.28 4.43", "H -2.35 -1.85 1.43", "H -2.64 -1.24 3.06", "H -2.34 -0.10 1.76", "H -0.75 2.09 0.35", "H -1.97 -0.20 -0.45", "H 2.08 0.13 -0.52", "O -1.45 -3.25 -0.82", "Ir 1.35 -0.08 -1.93", "Ir 2.65 -2.45 -2.09", "Ir -2.82 -2.43 -2.07", "Ir -4.13 -0.15 -2.07", "Ir -2.72 2.29 -2.07", "Ir -0.02 -2.47 -2.10", "O 4.05 -3.23 -0.81", "Ir -0.05 2.29 -2.16", "Ir -1.39 -1.64 -4.30", "Ir -0.04 0.68 -4.28", "Ir -2.74 0.69 -4.31", "Ir 1.31 -4.79 -2.14", "O -4.13 1.47 -0.84", "Ir -1.39 -4.83 -2.07"]}, "run_times": ["the ground state of a slab in VASP, in PBEsol and then RPBE and then r²SCAN (93 atoms): 2,774 s on 16 vCPUs (AMD EPYC).", "a core hole of a slab in VASP, in PBEsol and then RPBE and then r²SCAN, 6 runs (93 atoms): 1,711 to 4,014 s each on 16 vCPUs (AMD EPYC)."]}